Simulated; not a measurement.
{"formula": "Ce2Ta2O7Cl2", "space_group": "C2/m", "property": "refractive index and optical absorption", "method": {"name": "r²SCAN+U by independent particles, moved to HSE06's gap, without excitons, local fields, phonons or spin–orbit coupling", "program": "dft", "known_error": "We have no test on magnets, and in our tests on 54 other crystals with direct gaps over 1.2 eV, it missed the refractive index measured below the gap by 3% on average."}, "notes": ["Spin–orbit coupling, which is left out, splits a partly filled f shell, and may change the gap and this spectrum markedly.", "The onsets share the error of HSE06's gap. We have no test on such magnets, and in our tests on 44 magnetic insulators of 3d metals HSE06 missed the measured gap by 0.7 eV on average.", "The remaining notes are on the crystal's structure and ground state.", "In our tests on UO₂, CeO₂ and CeF₃, the gap in r²SCAN+U was about 1 to 3 eV too narrow (against the measured gaps in Chen and Kaltsoyannis, J. Phys. Chem. C 126, 11426, 2022; Lukens et al., Chemical Science, 2023; and Itoh et al., Journal of Luminescence, 2009).", "r²SCAN+U can choose the wrong magnetic order, or give one to a crystal that really has none."], "caution": "Some of these results are doubtful; see the notes after them.", "values": {"refractive_index_at_long_wavelengths": 2.07, "electronic_permittivity": 4.29, "refractive_index_at_589_nm": 2.13, "refractive_index_at_589_nm_by_polarisation": {"at 31° from c": 2.1, "along b": 2.13, "at 55° from a": 2.14}, "birefringence_at_long_wavelengths": 0.021, "birefringence_at_589_nm": 0.041, "abbe_number": null, "onset_of_direct_absorption_at_1_per_μm_eV": 2.6, "onset_above_band_gap_eV": 0.04, "onset_of_direct_absorption_at_10_per_μm_eV": 5.84, "direct_absorption_at_589_nm_per_μm": 0, "efficiency_of_an_ideal_solar_cell_0.5_μm_thick_by_direct_absorption_percent": 9.1}, "structure": {"cell": {"a": 15.508, "b": 3.947, "c": 6.921, "beta": 113.51}, "sites": [["Ce", "4i", 0.3085, 0, 0.3375], ["Ta", "4i", 0.034, 0, 0.2975], ["O", "2a", 0, 0, 0], ["O", "4i", 0.0798, 0, 0.6513], ["O", "4i", 0.1733, 0, 0.4286], ["O", "4i", 0.4561, 0, 0.6678], ["Cl", "4i", 0.3224, 0, 0.933]], "relaxed_in": "r²SCAN+U (U = 1 eV on Ce)", "starting_structure": "a calculated one, made by putting other elements into a structure from the Materials Project or the Crystallography Open Database and relaxing it with the learned potential PET-OMat"}, "ground_state": {"method": "r²SCAN+U", "program": "dft", "energy_above_hull_meV_per_atom": 0, "magnetic_order": "antiferromagnetic", "kind_of_order_is_decided_in_this_method": false}, "notes_on_the_results": {"notes": ["Every transition is moved up by 1.41 eV, which makes the least direct gap 2.56 eV, as in HSE06. That is also its band gap.", "The transition across r²SCAN+U's least direct gap is forbidden or nearly so: its Kane energy 2|p|²/m is under 0.01 eV. No transition at that point up to 3.0 eV higher has a mean Kane energy of 1 eV.", "Some polarisation reaches 1 per μm at 2.57 eV, and at 3.31 eV all of them do, a spread of 0.73 eV. The first polarisation lies at 45° from c and the last at 12° from c, 56° apart.", "Up to 10 eV, the mean ε₂, smoothed by 0.1 eV, has peaks of 0.33 at 2.7 eV and 5.7 at 6.9 eV.", "The mean index rises by 0.0922 from 656 to 486 nm, for an Abbe number of 12.2, which doesn't count, since the crystal absorbs at or near those wavelengths.", "Sunlight (AM1.5G) offers 5.6 mA/cm² above the band gap of 2.56 eV, of which a film 500 nm thick on a mirror, with no reflection at its front, absorbs 4.4. With only the radiative loss of a perfect absorber with that gap, a film's efficiency would be 9.1%. That is as uncertain as the absorption near the edge.", "The shift exceeds the gap that it corrects, so the strength of the absorption near the edge is uncertain. Where that absorption is strong, the index is uncertain too, even at long wavelengths. In a magnet one shift for all transitions is crude, and those within an ion's own shell, which colour many such crystals, are missing. r²SCAN+U misplaces the f levels of Ce, so the transitions from or to them are unreliable.", "The remaining notes are on the crystal's structure and ground state.", "The magnetic order is undecided, since the lowest states are too close to rank with confidence."]}, "run_times": {"this_property": ["HSE06 single point with band energies, with its SCF unconverged, 2 runs (26 atoms, 3×3×3 k-mesh, bands at 7 k-points, spin-polarised): 3.6 to 5.8 min each on 16 vCPUs.", "PBEsol+U single point, 2 runs (26 atoms, 8 k-points, spin-polarised): 51 s to 5.2 min each on 4 vCPUs (Intel Xeon).", "PBEsol+U search for the lowest filling of the orbitals (26 atoms, 8 k-points, spin-polarised, light settings): 1.9 min on 4 vCPUs (Intel Xeon).", "HSE06 single point with band energies (26 atoms, 3×3×3 k-mesh, bands at 7 k-points, spin-polarised): 25 min on 16 vCPUs (Intel Xeon).", "r²SCAN+U single point with independent-particle optics, 2 runs (26 atoms, 96 k-points, spin-polarised): 58 s (1 k-point for the optics, 102 empty bands) and 49 min (150 empty bands, k·p interpolation between the k-points) on 16 vCPUs (AMD EPYC).", "Together these used 23 vCPU-hours."]}}